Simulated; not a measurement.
{"formula": "Rb2TlYCl6", "space_group": "P2_1/c", "property": "electric field gradients and quadrupole couplings", "method": {"name": "r²SCAN+rVV10", "program": "dft", "known_error": "In our tests on 74 crystals, 83 quadrupole couplings of various elements lay typically 10% from the measured ones, and within 25% four times in five, though small ones can be far off."}, "notes": ["The gradients are for atoms at rest. Vzz is the tensor's principal value of largest size. A coupling is the size of eQVzz/h, for the isotope's tabulated quadrupole moment Q (Stone, IAEA, INDC(NDS)-0833, 2021). A site's number counts its element's sites in the structure's order.", "Spin–orbit coupling is left out, which can move the gradients at and beside Tl. In our tests it moved some heavy elements' by next to nothing, and Bi's in Bi₂Se₃ by over half.", "We haven't compared a gradient at Tl with measurement, so the known error doesn't cover it.", "The remaining notes are on the crystal's structure and ground state.", "The gap of a halide in r²SCAN+rVV10 is typically 25 to 35% too narrow, by our tests.", "With spin–orbit coupling a gap in r²SCAN+rVV10 is usually too narrow, so it needn't be nearer the real one than the gap without."], "caution": "Some of these results are doubtful; see the notes after them.", "values": {"sites": {"Rb": {"Vzz_1e21_V_per_m2": -1.93, "asymmetry": 0.77, "isotope": "87Rb", "quadrupole_coupling_size_MHz": 6.22, "highest_NQR_line_MHz": 3.4}, "Tl": {"Vzz_1e21_V_per_m2": 3.67, "asymmetry": 0.91}, "Y": {"Vzz_1e21_V_per_m2": -0.88, "asymmetry": 0.9}, "Cl1": {"Vzz_1e21_V_per_m2": 3.83, "asymmetry": 0.17, "Vzz_axis": "at 13° to its shortest bond (to Y)", "isotope": "35Cl", "quadrupole_coupling_size_MHz": 7.56, "highest_NQR_line_MHz": 3.8}, "Cl2": {"Vzz_1e21_V_per_m2": 4.26, "asymmetry": 0.24, "Vzz_axis": "towards a neighbouring Y", "isotope": "35Cl", "quadrupole_coupling_size_MHz": 8.41, "highest_NQR_line_MHz": 4.24}, "Cl3": {"Vzz_1e21_V_per_m2": 3.7, "asymmetry": 0.42, "Vzz_axis": "towards a neighbouring Y", "isotope": "35Cl", "quadrupole_coupling_size_MHz": 7.31, "highest_NQR_line_MHz": 3.76}}}, "structure": {"cell": {"a": 7.378, "b": 8.145, "c": 12.744, "beta": 122.61}, "sites": [["Rb", "4e", 0.2119, 0.0838, 0.7483], ["Tl", "2a", 0, 0, 0], ["Y", "2d", 0.5, 0, 0.5], ["Cl", "4e", 0.1567, 0.1673, 0.4518], ["Cl", "4e", 0.2772, 0.723, 0.4354], ["Cl", "4e", 0.3914, 0.0458, 0.269]], "relaxed_in": "r²SCAN+rVV10", "starting_structure": "a calculated one from the Alexandria database"}, "ground_state": {"method": "r²SCAN+rVV10", "program": "dft", "energy_above_hull_meV_per_atom": 23, "magnetic_order": "none"}, "notes_on_the_results": {"notes": ["By Löwdin's projections, Cl1's p orbital along the axis of Vzz holds 1.79 electrons, and the two across it 1.90 each on average; Cl2's p orbital along the axis of Vzz holds 1.79 electrons, and the two across it 1.90 each on average; Cl3's p orbital along the axis of Vzz holds 1.79 electrons, and the two across it 1.89 each on average. These counts move charge from anions to cations, so they compare only between sites with like neighbours, and to about 0.03 electron. In our tests an imbalance of under 0.2 electron followed the gradient poorly.", "Where the asymmetry is near 1, Vzz's sign and axis say little."]}, "run_times": {"this_property": ["r²SCAN+rVV10 single point with electric field gradients (20 atoms, 60 k-points): 23 s on 16 vCPUs (Intel Xeon).", "r²SCAN+rVV10 single point (20 atoms, 60 k-points): 25 s on 16 vCPUs (Intel Xeon).", "Together these used 13 vCPU-minutes."]}}